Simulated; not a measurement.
{"formula": "GeS2", "space_group": "Fdd2", "property": "point defect", "of": {"defect": "N on S's site", "site": ["S", "16b", 0.0595, 0.3716, 0.8175]}, "method": {"name": "r²SCAN+rVV10 supercell at one k-point, searched from several starting structures in PBEsol, corrected for its size, and set against HSE06's band edges", "program": "VASP 6.6.1, with our DFT code for the band edges and the permittivity, and pydefect 0.10.1 for the correction", "known_error": "Twenty-four acceptors' levels were 0.26 eV from measured ones on average, and mostly too deep; formation energies were 0.5 eV off for Schottky and Frenkel pairs, nearly all in halides, and a like calculation of neutral oxygen vacancies was 0.8 eV off."}, "notes": ["Charges from +3 to −1 were calculated, in a supercell of 54 atoms whose images lie 11.8 Å apart. There, at one mean-value k-point, away from Γ, VASP relaxed 17 defect structures with PBEsol, and then, with r²SCAN+rVV10, the best at each charge that the defect held. A relaxation stops, often at its first step in the second functional, once it is predicted to gain under 4 meV more in the first or 8 meV in the second, and that gain is counted. One that runs out of steps may have up to 50 meV left. The size correction (after Kumagai and Oba) uses a static permittivity of 5.3 to 8.5 by axis. Of three sites it is on the one that is lowest at a charge of −1, by 0.05 and 0.09 eV in PBEsol. Its other charges were started only there, and on another site its levels may differ.", "Only the nearest neighbours are listed, so longer bonds may be left out.", "The remaining notes are on the crystal's structure and ground state.", "The gap in r²SCAN+rVV10 is typically 20 to 30% too narrow, by our tests."], "caution": "Some of these results are doubtful; see the notes after them.", "values": {"stable_charges": null, "transition_levels": null, "formation_energy_with_fermi_level_at_valence_band_top_eV": null, "formation_energy_with_fermi_level_in_mid_gap_eV": null}, "structure": {"cell": {"a": 11.762, "b": 22.524, "c": 6.885}, "sites": [["Ge", "8a", 0, 0, 0], ["Ge", "16b", 0.1243, 0.1124, 0.2664], ["S", "16b", 0.0497, 0.4258, 0.3032], ["S", "16b", 0.0595, 0.3716, 0.8175], ["S", "16b", 0.0908, 0.2712, 0.4115]], "relaxed_in": "r²SCAN+rVV10", "starting_structure": "a calculated one from the Materials Project"}, "ground_state": {"method": "r²SCAN+rVV10", "program": "our DFT code", "energy_above_hull_meV_per_atom": 6, "magnetic_order": "none"}, "notes_on_the_results": {"notes": ["The band edges are HSE06's, by our DFT code, 3.5 eV apart. Aligned by the mean electrostatic potential, HSE06's valence-band top lies 0.46 eV below r²SCAN+rVV10's, and its conduction-band bottom 0.31 eV above r²SCAN+rVV10's, whose gap is 2.75 eV with the supercell's settings. Unless it is said below, a deep level stays put while those edges move, so its depth changes by that edge's shift.", "The defect's levels aren't settled, since at a charge of +3 and +1 the whole cell rearranged. Started from the same rearrangement, the perfect supercell gains nothing that matters in PBEsol, so the rearrangement is the defect's own, and reaches too far for this cell.", "The study goes on without counting those runs of the defect, so none of the numbers below is settled. That leaves no calculated state at a charge of +3, though one there may be stable. It may lie far lower, so any formation energy below may be far too high, and any charge beyond those that were calculated is a guess. As the Fermi level rises through the gap, the defect's charge goes from 0 to −1. (0/−1) lies 1.43 eV above the valence-band top and 2.09 eV below the conduction-band bottom. A missing state could only deepen the acceptor level.", "At a charge of −1, it has 2 Ge at 1.79 Å, where S had 2 Ge at 2.22 Å, and lies 0.4 Å off the site. At a charge of 0, with one unpaired electron and 78% of the atoms' spin on one N, it has 2 Ge at 1.86 Å, where S had 2 Ge at 2.22 Å, and lies 0.6 Å off the site.", "Formation energy, not settled: 2.56 eV with the Fermi level in mid-gap (2.88 eV at the valence-band top and 0.79 eV at the conduction-band bottom), under the conditions of growth that favour the defect most, with chemical potentials, counted from the elements at 0 K, of −1.03 eV for N and −0.59 eV for S, in equilibrium with elemental Ge and N₂ gas at 1000 K and 1 bar.", "At a charge of 0 the defect can capture an electron from the conduction-band bottom, which frees 2.09 eV. Its luminescence isn't settled, since its levels aren't, so these numbers are only for information. The atoms then move, by 8.2 amu^½ Å in mass-weighted distance, and give 0.57 eV to phonons, so the emission peaks at 1.52 eV. Of that relaxation, 0.13 eV is the correction for the cell's size, mostly for the ions' polarisation beyond it. The motion and its forces are only those within the cell. By the forces that set off that motion, the phonons' mean energy is 43 meV, and so the Huang–Rhys factor is 13. That makes the band 0.37 eV wide at half its height in the cold, and 0.45 eV at 300 K. The two states' parabolas cross 1.0 eV up, which is the classical barrier to capture without light. Any error in HSE06's gap passes into these energies.", "At a charge of +3 and +1 at least one starting structure didn't settle, or rearranged the whole cell, and is left out.", "These further numbers aren't settled. States at a charge of +3 and +1 aren't counted, since the whole cell rearranged. If they are counted, then by r²SCAN+rVV10's own states, at +3, +1, 0 and −1, (+3/+1) lies 0.05 eV above the valence-band top, and (+1/0) lies 0.07 eV above the valence-band top. A carrier in a wide orbital is counted from its band edge there, and moves with it from r²SCAN to HSE06. The energy of so spread a hole depends on the cell. At its one k-point, the perfect crystal's highest filled level lies 0.02 eV below the valence-band top.", "The remaining notes are on the crystal's structure and ground state.", "The crystal's relaxation began in space group Pc with 36 atoms in the primitive cell, and ended within 0.03 Å of the higher symmetry of space group Fdd2.", "The crystal lies 6 meV per atom above another structure of this formula, a measured one (COD 1528803) in space group I-42d."]}, "run_times": {"this_property": ["Our DFT code, r²SCAN single point, 2 runs (18 atoms): 14 s (20 k-points) and 30 s (96 k-points) on 4 vCPUs (AMD EPYC).", "Our DFT code, r²SCAN single point with band energies, 2 runs (18 atoms, 20 k-points): 13 s (bands at 37 k-points) and 17 s (bands at 55 k-points) on 16 vCPUs (AMD EPYC).", "Our DFT code, r²SCAN single point with band energies (18 atoms, 20 k-points, bands at 20 k-points): 24 s on 4 vCPUs (AMD EPYC).", "Our DFT code, HSE06 single point with band energies (18 atoms, 20 k-points, bands at 6 k-points): 32 min on 16 vCPUs (AMD EPYC).", "Our DFT code, r²SCAN single point with band energies (18 atoms, 63 k-points, bands at 4 k-points): 20 s on 4 vCPUs (AMD EPYC).", "Our DFT code, r²SCAN DFPT Γ-point phonons, permittivity and Born charges with their ground state (18 atoms, 32 k-points, further k-points of its own for the field's response): 71 s on 16 vCPUs (AMD EPYC).", "pydefect, finite-size charge corrections, 21 runs: 2 to 3 s each on 4 vCPUs, summing to 44 s.", "Its runs, timed or not, include those on the perfect crystal, and any on an element, but not those behind its hull of competing phases."]}}